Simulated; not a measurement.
{"material": "Fm-3m LaH₂(110) on Fd-3m YNi₂(110)", "family": "joints between two conductors", "design": {"substrate": "YNi2", "film": "LaH2", "fit": 1}, "method": "One abrupt interface between two stoichiometric slabs in vacuum, at 0 K, with the film strained to the substrate. Indices are on the axes of each space group's standard setting. Each crystal was relaxed beforehand in r²SCAN+rVV10 in VASP. The learned potential PET-MAD ranked its faces and endings, and with D3 chose the arrangement, and but for magnetic metals and some other magnets set the film's thinning and inner displacements and each slab's far face, which DFT holds as they are. r²SCAN+rVV10 in our DFT code (PAW, 480 eV, dipole correction) relaxed up to 6 Å on each side of the interface, and the same atoms of each slab alone, for up to three pairs of endings. The values are those of the pair with the highest work of separation less the cost of its two cuts, which is the potential's less what the bare slabs gain in DFT.", "check_against_measurements": {"summary": "The works were compared with published values for 30 pairs. The 6 pairs of solid elements, whose values rest on estimated surface energies, were 0.27 J/m² off (root mean square), but the 24 of a metal on a carbide, nitride or boride, mostly measured as liquid drops and then raised by 28% (the median by which the solid metals' calculated surface energies exceed their liquids' measured surface tensions), were 1.3 J/m² too high on average, and their differences hardly beat predicting none (1.15 against 1.26 J/m²). The work functions of 41 faces, nearly all of elements, were 0.31 eV off, and 0.11 eV too low on average. Works between other compounds, and the distance, are unchecked. About a fifth of the library was added after this comparison: most of its magnets, ordered alloys and semimetals, every crystal of over 24 atoms, and those with Pr, Nd or a noble gas.", "properties": {"work of separation": {"bar": "missed, with an error in a change of 1.18 J/m², against a bar of 0.45 and 1.44 for predicting no change", "least_change_taken_as_resolved": "1.45 J/m²"}, "contact potential": {"bar": "missed, with an error in a change of 0.41 eV, against a bar of 0.30 and 0.82 for predicting no change", "least_change_taken_as_resolved": "0.45 eV"}}}, "warnings": ["Nothing tests how far the two crystals would react in time, or whether this interface could be grown. Other faces, endings or oxygen contents can give very different values."], "caution": "Some of these results are doubtful; see the notes after them.", "substrate": {"formula": "YNi2", "space_group": "Fd-3m", "lattice_lengths_A": [7.101, 7.101, 7.101], "face": "(110)", "cells_in_the_ending": 1, "outer_planes_before_relaxing": "Ni₂, Y₂Ni₂ at 1.3 Å, Ni₂ at 2.5 Å", "on_the_relaxed_bare_face": "each element's outermost atom lies at a depth of 0.0 Å for Ni and 0.7 Å for Y", "bare_work_function_eV": 4.06}, "film": {"formula": "LaH2", "space_group": "Fm-3m", "lattice_lengths_A": [5.651, 5.651, 5.651], "face": "(110)", "cells_in_the_ending": 1, "outer_planes_before_relaxing": "LaH₂, LaH₂ at 2.0 Å", "on_the_relaxed_bare_face": "each element's outermost atom lies at a depth of 0.0 Å for H and 0.2 Å for La", "note": "The lattice lengths are the unstrained crystal's, and the bare levels the strained film's.", "bare_work_function_eV": 1.83}, "fit": "3 cells of LaH₂(110) on 2 of YNi₂(110), with [1-1-2] along [001], in 71.3 Å² and 114 atoms; the film is strained by +2.6% and +2.6% in the plane and −1.0% along its normal", "values": {"work_of_separation_J_per_m2": 2.13, "shortest_distance_across_A": 1.56, "contact_potential_eV": -2.23}, "standard_errors": {}, "definitions": {"work_of_separation_J_per_m2": "The energy to part the interface into two relaxed slabs, with the film still strained.", "shortest_distance_across_A": "The shortest distance between an atom of the substrate and one of the film.", "contact_potential_eV": "The film's work function less the substrate's, on the bare faces that join."}, "search": ["the learned potential PET-MAD, with D3's dispersion, relaxed 30 placings of 3 pairs of endings, and has a work of separation of 2.23 J/m² for this one", "YNi₂ ends, before relaxing and in one cell of its face, in Ni₂, Y₂Ni₂ at 1.3 Å, Ni₂ at 2.5 Å", "LaH₂ ends, before relaxing and in one cell of its face, in LaH₂, LaH₂ at 2.0 Å"], "other_endings": ["in the same DFT with YNi₂ ending in Ni, Y₂Ni₂ at 1.3 Å, Ni₂ at 2.5 Å (the cut goes through a plane of Ni₂, and leaves it partly filled, with Ni), which ranks 0.20 J/m² behind: contact potential −1.95 eV and work of separation 1.91 J/m², with a bare work function of 3.78 eV for YNi₂ and H–Ni nearest across (its joined cell's furthest atom, of Ni, moved 0.98 Å)", "in the same DFT with YNi₂ ending in Y₂Ni₂, Ni₂ at 1.3 Å, Y₂Ni₂ at 2.5 Å, which ranks 0.37 J/m² behind: contact potential −1.41 eV and work of separation 1.77 J/m², with a bare work function of 3.24 eV for YNi₂ and H–Ni nearest across (its joined cell's furthest atom, of H, moved 0.46 Å)"], "bonding": "shortest distance across 1.56 Å (H–Ni, the film's atom first); contacts within 1.17 times their covalent radii and 0.7 Å of both atoms' shortest: H–Ni 7.0 per nm² at 1.56–1.68 Å, La–Ni 4.2 per nm² at 2.81–3.34 Å, La–Y 2.8 per nm² at 3.11–3.12 Å", "structure": {"cell_A": [[0.0, 7.101, 0.0], [-10.042, 0.0, 0.0], [0.0, 0.0, 35.84]], "symbols": "Y Y Ni Ni Ni Ni Y Y Ni Ni Ni Ni Y Y Ni Ni Ni Ni Y Y Ni Ni Ni Ni Y Y Ni Ni Ni Ni Y Y Ni Ni Ni Ni Y Y Ni Ni Ni Ni Y Y Ni Ni Ni Ni Y Y Ni Ni Ni Ni Y Y Ni Ni Ni Ni La H H La H H La H H La H H La H H La H H La H H La H H La H H La H H La H H La H H La H H La H H La H H La H H La H H La H H", "substrate_atoms": 60, "positions_from_the_learned_potential_A": [[-5.01, 2.0, 6.66], [-2.5, 6.88, 6.67], [-1.26, 4.43, 7.08], [-3.77, 4.44, 7.08], [-2.51, 2.56, 7.95], [-5.02, 6.32, 7.95], [-2.51, 5.34, 9.34], [-5.02, 3.53, 9.34], [-3.77, 0.89, 9.2], [-1.26, 0.89, 9.2], [-5.02, 6.24, 10.52], [-2.51, 2.63, 10.52], [-5.02, 1.78, 11.77], [-2.51, 7.1, 11.77], [-1.26, 4.44, 11.77], [-3.77, 4.44, 11.77], [-2.51, 2.65, 13.01], [-5.02, 6.21, 13.02], [-2.49, 5.24, 14.2], [-5.04, 3.57, 14.27], [-3.77, 0.88, 14.23], [-1.24, 0.89, 14.25], [-5.04, 6.22, 15.53], [-2.48, 2.65, 15.55], [-4.94, 1.71, 16.65], [-2.52, 6.99, 16.56], [-1.28, 4.47, 16.81], [-3.79, 4.43, 16.74], [-2.58, 2.72, 18.01], [-5.02, 6.15, 18.12], [-10.03, 2.0, 6.66], [-7.53, 6.88, 6.67], [-6.28, 4.43, 7.08], [-8.79, 4.44, 7.08], [-7.53, 2.56, 7.95], [-0.0, 6.32, 7.95], [-7.53, 5.34, 9.34], [-10.04, 3.53, 9.34], [-8.79, 0.89, 9.2], [-6.28, 0.89, 9.2], [-10.04, 6.24, 10.52], [-7.53, 2.63, 10.52], [0.0, 1.78, 11.77], [-7.53, 7.1, 11.77], [-6.28, 4.44, 11.77], [-8.79, 4.44, 11.77], [-7.53, 2.67, 13.01], [-10.04, 6.21, 12.99], [-7.54, 5.36, 14.3], [-10.02, 3.5, 14.33], [-8.79, 0.89, 14.3], [-6.29, 0.88, 14.27], [-10.04, 6.24, 15.44], [-7.53, 2.63, 15.52], [-0.05, 1.96, 17.12], [-7.47, 7.05, 17.01], [-6.25, 4.43, 16.74], [-8.79, 4.5, 16.69], [-7.55, 2.69, 17.87], [-0.06, 6.37, 17.79], [-5.5, 6.18, 28.94], [-3.07, 6.06, 29.17], [-4.58, 3.92, 29.18], [-5.5, 2.63, 27.27], [-6.38, 4.95, 27.21], [-4.63, 0.31, 27.21], [-5.5, 6.17, 25.23], [-3.0, 6.17, 25.23], [-4.66, 3.81, 25.23], [-5.51, 2.65, 23.26], [-6.38, 5.0, 23.26], [-4.64, 0.32, 23.29], [-5.52, 6.29, 21.25], [-3.12, 6.06, 21.49], [-4.61, 3.99, 21.44], [-5.35, 3.09, 19.38], [-6.25, 5.46, 19.04], [-4.74, 0.31, 19.09], [-8.85, 1.45, 28.94], [-6.42, 1.33, 29.17], [-7.93, 6.29, 29.18], [-8.85, 4.99, 27.27], [-9.73, 0.21, 27.21], [-7.98, 2.68, 27.21], [-8.85, 1.44, 25.23], [-6.34, 1.44, 25.23], [-8.01, 6.18, 25.23], [-8.86, 4.98, 23.23], [-9.68, 0.24, 23.23], [-8.01, 2.62, 23.21], [-8.8, 1.42, 21.2], [-6.32, 1.53, 21.24], [-7.98, 6.23, 21.27], [-8.92, 4.82, 19.43], [-9.81, 0.2, 19.05], [-7.8, 2.66, 19.42], [-2.15, 3.81, 28.94], [-9.77, 3.69, 29.17], [-1.24, 1.56, 29.18], [-2.16, 0.26, 27.27], [-3.03, 2.58, 27.21], [-1.28, 5.05, 27.21], [-2.15, 3.81, 25.23], [-9.69, 3.81, 25.23], [-1.32, 1.44, 25.23], [-2.14, 0.25, 23.3], [-3.0, 2.61, 23.27], [-1.3, 5.0, 23.32], [-2.11, 3.8, 21.3], [-9.72, 3.61, 21.37], [-1.23, 1.45, 21.37], [-2.24, 0.15, 19.62], [-2.97, 2.44, 19.52], [-0.71, 5.76, 21.0]], "relaxed_positions_A": [[-5.01, 2.0, 6.66], [-2.5, 6.88, 6.67], [-1.26, 4.43, 7.08], [-3.77, 4.44, 7.08], [-2.51, 2.56, 7.95], [-5.02, 6.32, 7.95], [-2.51, 5.34, 9.34], [-5.02, 3.53, 9.34], [-3.77, 0.89, 9.2], [-1.26, 0.89, 9.2], [-5.02, 6.24, 10.52], [-2.51, 2.63, 10.52], [-5.02, 1.78, 11.77], [-2.51, 7.1, 11.77], [-1.26, 4.44, 11.77], [-3.77, 4.44, 11.77], [-2.51, 2.64, 13.01], [-5.02, 6.21, 13.02], [-2.47, 5.2, 14.16], [-5.05, 3.54, 14.28], [-3.76, 0.87, 14.25], [-1.23, 0.87, 14.26], [-5.04, 6.2, 15.52], [-2.47, 2.63, 15.56], [-4.91, 1.68, 16.7], [-2.5, 6.93, 16.54], [-1.26, 4.45, 16.77], [-3.78, 4.41, 16.72], [-2.55, 2.77, 18.03], [-5.01, 6.14, 18.11], [-10.03, 2.0, 6.66], [-7.53, 6.88, 6.67], [-6.28, 4.43, 7.08], [-8.79, 4.44, 7.08], [-7.53, 2.56, 7.95], [-0.0, 6.32, 7.95], [-7.53, 5.34, 9.34], [-10.04, 3.53, 9.34], [-8.79, 0.89, 9.2], [-6.28, 0.89, 9.2], [-10.04, 6.24, 10.52], [-7.53, 2.63, 10.52], [0.0, 1.78, 11.77], [-7.53, 7.1, 11.77], [-6.28, 4.44, 11.77], [-8.79, 4.44, 11.77], [-7.53, 2.67, 13.01], [-10.03, 6.2, 12.99], [-7.54, 5.38, 14.32], [-10.0, 3.46, 14.36], [-8.78, 0.89, 14.32], [-6.28, 0.88, 14.3], [-10.01, 6.24, 15.44], [-7.52, 2.61, 15.53], [-0.04, 1.95, 17.2], [-7.48, 7.01, 17.08], [-6.25, 4.42, 16.71], [-8.78, 4.5, 16.69], [-7.55, 2.69, 17.86], [-0.08, 6.34, 17.83], [-5.51, 6.21, 28.94], [-3.09, 6.09, 29.17], [-4.6, 3.95, 29.17], [-5.52, 2.65, 27.26], [-6.39, 4.97, 27.2], [-4.64, 0.34, 27.2], [-5.51, 6.2, 25.23], [-3.01, 6.2, 25.22], [-4.68, 3.84, 25.23], [-5.53, 2.67, 23.23], [-6.37, 5.04, 23.25], [-4.65, 0.33, 23.29], [-5.54, 6.33, 21.29], [-3.14, 6.08, 21.49], [-4.59, 4.04, 21.46], [-5.4, 3.2, 19.38], [-6.33, 5.59, 18.99], [-4.74, 0.36, 18.97], [-8.86, 1.47, 28.94], [-6.43, 1.35, 29.17], [-7.94, 6.32, 29.17], [-8.86, 5.02, 27.26], [-9.74, 0.24, 27.2], [-7.99, 2.71, 27.2], [-8.86, 1.47, 25.23], [-6.36, 1.46, 25.22], [-8.02, 6.2, 25.23], [-8.87, 5.01, 23.25], [-9.69, 0.27, 23.26], [-8.03, 2.64, 23.23], [-8.82, 1.44, 21.26], [-6.35, 1.54, 21.22], [-7.97, 6.25, 21.27], [-8.89, 4.8, 19.49], [-9.76, 0.24, 19.01], [-7.85, 2.57, 19.38], [-2.16, 3.84, 28.94], [-9.78, 3.72, 29.17], [-1.25, 1.58, 29.17], [-2.17, 0.29, 27.26], [-3.05, 2.61, 27.2], [-1.3, 5.07, 27.2], [-2.17, 3.83, 25.23], [-9.7, 3.83, 25.22], [-1.33, 1.47, 25.23], [-2.15, 0.27, 23.31], [-3.01, 2.63, 23.26], [-1.32, 5.01, 23.33], [-2.13, 3.81, 21.32], [-9.76, 3.62, 21.41], [-1.27, 1.5, 21.38], [-2.27, 0.21, 19.63], [-3.05, 2.46, 19.51], [-0.64, 5.91, 21.14]], "largest_force_eV_per_A": 0.045}, "notes_on_the_results": {"warnings": ["The joined cell has rearranged, moving an atom of H in LaH₂ by 2.2 Å, and another search could end elsewhere."]}, "run_times": ["structure search with the learned potential PET-MAD and D3 (114 atoms): 251 s on 16 vCPUs (AMD EPYC).", "r²SCAN+rVV10 relaxation of a slab in our DFT code, 7 runs (54 to 114 atoms): 37 to 201 s each on 16 vCPUs (AMD EPYC, Intel Xeon).", "r²SCAN+rVV10 single point of a slab in our DFT code, 7 runs (54 to 114 atoms): 20 to 461 s each on 16 vCPUs (AMD EPYC, Intel Xeon)."]}